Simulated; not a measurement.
{"formula": "HfTeSe", "space_group": "P3m1", "property": "relaxed structure and formation energy", "method": {"name": "r²SCAN+rVV10", "program": "dft", "known_error": "On layered crystals in our tests, it missed measured formation enthalpies by 0.08 eV per atom and volumes by 1.9% on average. Its competing phases and elements may have used any of our builds. Put on one zero, their energies agreed within 0.13 meV per atom in nine of ten, but about one magnetic run in fifty ended in another state."}, "notes": ["A learned potential took the relaxation's first steps, and DFT finished it. No distortion of lower symmetry was looked for, except any that an order of spins or orbitals brings, so the crystal may be unstable against one.", "The values with spin–orbit coupling rest on a further run, with no atom moved. All the others leave it out.", "The hull is built from a list of measured and predicted phases of these elements, in the same method. Most of those were relaxed by a learned potential and then loosely by DFT, which in a few left the potential's cell as it was.", "In our tests the cohesive energies of 22 transition metals missed by 0.4 eV per atom on average, and a compound carries its elements' errors in proportion.", "The formation energy is relative to hcp Hf, trigonal Te and trigonal Se.", "Our list of phases has no other structure of this formula, so none was compared.", "The relaxed crystal is itself among the listed phases, one from the Materials Project."], "caution": "Some of these results are doubtful; see the notes after them.", "values": {"formation_energy_eV_per_atom": -1.255, "energy_above_hull_meV_per_atom": 8, "cohesive_energy_eV_per_atom": 5.22, "band_gap_eV": 0.0, "states_at_fermi_level_per_eV_per_atom": 0.03, "unenhanced_sommerfeld_coefficient_mJ_per_K2_per_mol_of_atoms": 0.08, "density_g_per_cm3": 7.6, "volume_Å3_per_atom": 28.06, "magnetic_order": "none", "formation_energy_with_spin_orbit_eV_per_atom": -1.251, "band_gap_with_spin_orbit_eV": 0.0, "states_at_fermi_level_with_spin_orbit_per_eV_per_atom": 0.1, "dimensions_of_bonding": 2, "is_polar": true, "nearest_neighbours_Å": {"Hf–Se": 2.67, "Hf–Te": 2.88}, "neighbours": {"Hf": "3 Se at 2.67 Å and 3 Te at 2.88 Å [HfSe₃Te₃ octahedron, angles 84 to 93°]", "Te": "3 Hf at 2.88 Å", "Se": "3 Hf at 2.67 Å"}, "shortest_distances_of_other_pairs_Å": {"Hf–Hf": 3.86}, "lowest_mixture_of_other_formulas": [{"formula": "HfSe2", "space_group": "P-3m1", "share_of_atoms": 0.5, "formation_energy_eV_per_atom": -1.545, "structure_is_from": "the Materials Project"}, {"formula": "HfTe2", "space_group": "P-3m1", "share_of_atoms": 0.5, "formation_energy_eV_per_atom": -0.981, "structure_is_from": "the Materials Project"}], "energy_above_that_mixture_meV_per_atom": 8}, "structure": {"cell": {"a": 3.865, "c": 6.508}, "sites": [["Hf", "1a", 0, 0, 0], ["Te", "1b", "1/3", "2/3", 0.2807], ["Se", "1c", "2/3", "1/3", 0.775]], "relaxed_in": "r²SCAN+rVV10", "before_relaxation": {"source": "a calculated one from the Materials Project", "space_group": "P3m1", "cell": {"a": 3.884, "c": 6.77}, "sites": [["Hf", "1a", 0, 0, 0], ["Te", "1b", "1/3", "2/3", 0.2689], ["Se", "1c", "2/3", "1/3", 0.7858]]}}, "notes_on_the_results": {"notes": ["The states at the Fermi level are averaged over about 0.1 eV. Its bands overlap so little that this average may be what gives it most of them, so they and the Sommerfeld coefficient are only rough.", "Through its 3 Te and 3 Se, Hf shares edges with 6 Hf.", "The strongest bonds, judged by their lengths, form layers, and the shortest contact between those is Te–Se at 3.92 Å.", "No lower state came from starting with parallel spins.", "Any gap is under 0.05 eV, as the valence and conduction bands touch or nearly do.", "With spin–orbit coupling it has no gap, as the valence and conduction bands overlap by at least 0.22 eV.", "Its bands, in r²SCAN+rVV10, touch or overlap only slightly, and that functional can close a real gap."]}, "run_times": {"relaxation_and_ground_state": ["r²SCAN+rVV10 single point, 4 runs (3 atoms): from 7 s (144 k-points, spin-polarised) to 12 s (450 k-points, spin-polarised, light settings) on 4 vCPUs, summing to 34 s.", "r²SCAN+rVV10 relaxation, 2 runs (3 atoms): 12 s (450 k-points, 7 steps) and 30 s (2,890 k-points, 3 steps) on 4 vCPUs (Intel Xeon 6975P-C).", "r²SCAN+rVV10 single point with band energies, 3 runs (3 atoms, 600 k-points): from 11 s (bands at 21 k-points) to 56 s (bands at 1,006 k-points) on 4 vCPUs (Intel Xeon), summing to 83 s.", "r²SCAN+rVV10 single point with density of states (3 atoms, 1,944 k-points): 62 s on 4 vCPUs (Intel Xeon).", "r²SCAN+rVV10+SOC single point with density of states (3 atoms, 1,944 k-points): 42 s on 4 vCPUs (AMD EPYC 9R45).", "r²SCAN+rVV10+SOC single point with band energies (3 atoms, 1,944 k-points, bands at 9 k-points): 16 s on 16 vCPUs (AMD EPYC).", "Together these used 22 vCPU-minutes."]}}